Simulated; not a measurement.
{"formula": "TiRh5As", "space_group": "P4/mmm", "property": "plasma frequency and Fermi velocity", "method": {"name": "r²SCAN", "program": "The DFT code and BoltzTraP2 26.3.1", "known_error": "In our tests on 28 metals, its plasma frequencies missed the measured ones by 13% in the median and were mostly too high, most of all in the magnets Fe and FeSn, at 1.7 and 2.6 times the measured."}, "notes": ["BoltzTraP2 interpolated the bands from 480 irreducible k-points. The sums over the Fermi surface are at 300 K, without spin–orbit coupling. The plasma frequency is Drude's, unscreened. All electrons are taken to have one mean free path λ, which isn't calculated. Correlations that make electrons heavier are left out."], "values": {"plasma_frequency_eV": 4.71, "rms_fermi_velocity_1e5_m_per_s": 4.74, "resistivity_times_mean_free_path_1e-16_ohm_m2": 11.3, "lowest_plasma_frequency_eV": 4.43, "highest_plasma_frequency_eV": 5.23, "resistivity_times_mean_free_path_along_best_axis_1e-16_ohm_m2": 8.97, "resistivity_times_mean_free_path_along_worst_axis_1e-16_ohm_m2": 13.0}, "structure": {"cell": {"a": 3.902, "c": 6.728}, "sites": [["Ti", "1a", 0, 0, 0], ["Rh", "1c", 0.5, 0.5, 0], ["Rh", "4i", 0, 0.5, 0.277], ["As", "1d", 0.5, 0.5, 0.5]], "relaxed_in": "r²SCAN", "starting_structure": "a calculated one from the Alexandria database"}, "ground_state": {"method": "r²SCAN", "program": "dft", "energy_above_hull_meV_per_atom": 43, "magnetic_order": "none"}, "notes_on_the_results": {"notes": ["The plasma frequency is 4.43 eV in the ab plane and 5.23 along c, with a root mean square of 4.71. On their own k-mesh, these sums have 0.55 states per eV and atom at the Fermi level.", "The resistivity times λ is 13.0 × 10⁻¹⁶ Ω m² in the ab plane and 8.97 along c, with a harmonic mean of 11.3."]}, "run_times": {"this_property": ["r²SCAN single point with band energies, 2 runs (7 atoms, 392 k-points): 9 s (bands at 84 k-points) and 9 s (bands at 192 k-points) on 4 vCPUs (AMD EPYC).", "r²SCAN single point with band energies, 3 runs (7 atoms, 392 k-points): from 7 s to 23 s (both of those: bands at 320 k-points) on 16 vCPUs, summing to 43 s.", "BoltzTraP2, band interpolation and Boltzmann transport, 3 runs (7 atoms, 9 bands): from 6 s (84 irreducible k-points) to 8 s (192 irreducible k-points) on 4 vCPUs (AMD EPYC), summing to 20 s.", "Together these used 14 vCPU-minutes."]}}